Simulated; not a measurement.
{"material": "amorphous DyLaO₃ on monolayer MoS₂", "family": "amorphous insulators on monolayer channels", "design": {"channel": "MoS2", "host": "Dy", "guest": "La", "share": 0.5, "nitrogen": 0}, "what": "one cell of amorphous DyLaO₃", "formula": "Dy19La19O57", "method": "Quenched from the melt with the learned potential PET-MAD, which also gave the vibrations, and relaxed with its cell in r²SCAN (our DFT code). The gap with vibrations is from one snapshot, so its difference from the gap at rest is noisy. A gap is at Γ. It passes over one filled level for every 20 anions, and up to as many empty ones that are spread over fewer than ten atoms. The optical permittivity is from r²SCAN in VASP.", "check_against_measurements": {"summary": "This method failed its check, against 20 barriers for holes by photoemission on MoS₂ and WS₂ of one or more layers. A change of insulator was 1.31 eV off (root mean square), where 0.5 was allowed and predicting no change gives 1.28. The values were 1.0 eV off, and the worst, one each of TiO₂ and ZnO, 2.5 eV. Three changes of channel on silica were 0.95 eV off, against 0.57. Six conduction edges by internal photoemission were from 0.4 eV too low to 1.4 eV too high. These figures are from before hydrogen was tethered to the anions in the melt. The channel's gap, which the barrier for electrons subtracts, is unchecked, as are the density, the permittivity and the bonds.", "properties": {}}, "known_limit": "Where our DFT code holds a lanthanide's 4f shell in the core, it uses pslibrary's PAW files with an added f projector. That projector was set by agreement with VASP, so a repeat in VASP isn't wholly independent.", "caveats": ["The learned potential treated Dy as Y. DFT has Dy with its 4f shell in the core, so the edges leave out any 4f levels.", "By our own rule, a cell is partly crystallised if its cations' strongest Bragg peak is over half a perfect crystal's. Glassy ones have 0.15 to 0.4 of it, and some lie between.", "The hybrid's gaps of these glasses can miss those of real films by about 2 eV either way. Silica's is 9.9 eV against a measured 8.9 (Afanas'ev and Stesmans, 2000)."], "quench_ps": 13.8, "partly_crystallised": false, "density_g_cm3": 7.013, "optical_permittivity_zz": 4.073, "gap_ev": {"r2scan": 3.829, "hse06": 4.825, "dielectric_dependent_pbe0": 5.521, "dielectric_dependent_pbe0_with_vibrations": 5.119}, "cations": {"Dy": {"anions_around": 6.105, "median_bond_angstrom": 2.286}, "La": {"anions_around": 6.158, "median_bond_angstrom": 2.442}}, "largest_force_left_ev_angstrom": 0.045, "structure_from_learned_potential": {"lattice_angstrom": [[11.621, 0.0, 0.0], [0.0, 11.621, 0.0], [0.0, 0.0, 11.621]], "sites_fractional": [["O", 0.0482, 0.6748, 0.4277], ["O", 0.5321, 0.1509, 0.2078], ["La", 0.0131, 0.4139, 0.5451], ["Dy", 0.0829, 0.0452, 0.5226], ["Dy", 0.4058, 0.7205, 0.7777], ["O", 0.9927, 0.5759, 0.8944], ["La", 0.3934, 0.9898, 0.9478], ["O", 0.7387, 0.8163, 0.3719], ["Dy", 0.6514, 0.6081, 0.6941], ["La", 0.1036, 0.032, 0.0835], ["La", 0.3373, 0.7173, 0.1426], ["Dy", 0.5849, 0.317, 0.1519], ["O", 0.5889, 0.7837, 0.7585], ["O", 0.2178, 0.7022, 0.7626], ["Dy", 0.9378, 0.6748, 0.7393], ["La", 0.3547, 0.0688, 0.2503], ["La", 0.032, 0.5415, 0.266], ["O", 0.0754, 0.5661, 0.661], ["O", 0.4482, 0.4588, 0.1672], ["O", 0.9899, 0.3623, 0.3309], ["O", 0.9471, 0.9294, 0.4222], ["La", 0.3625, 0.4789, 0.3475], ["Dy", 0.6564, 0.7705, 0.9451], ["O", 0.3885, 0.7473, 0.5869], ["O", 0.9633, 0.1564, 0.2037], ["Dy", 0.8676, 0.7136, 0.4737], ["O", 0.2016, 0.4232, 0.2335], ["O", 0.0069, 0.8263, 0.8568], ["La", 0.5182, 0.7742, 0.4275], ["O", 0.8972, 0.5646, 0.1165], ["O", 0.2979, 0.6828, 0.3593], ["Dy", 0.781, 0.9685, 0.5284], ["Dy", 0.2143, 0.6633, 0.5533], ["La", 0.9837, 0.7323, 0.0399], ["La", 0.281, 0.3596, 0.0603], ["O", 0.2378, 0.1029, 0.6325], ["Dy", 0.1624, 0.89, 0.7621], ["O", 0.7549, 0.0933, 0.3797], ["O", 0.3352, 0.2583, 0.3692], ["La", 0.8804, 0.9818, 0.8271], ["La", 0.129, 0.1964, 0.7953], ["Dy", 0.1354, 0.2442, 0.3053], ["La", 0.9338, 0.2794, 0.0335], ["O", 0.4637, 0.2134, 0.5859], ["O", 0.9878, 0.3097, 0.7112], ["O", 0.2208, 0.1826, 0.1352], ["O", 0.4885, 0.3432, 0.9731], ["O", 0.4992, 0.5471, 0.7958], ["O", 0.8327, 0.3137, 0.5131], ["O", 0.1696, 0.0416, 0.3431], ["O", 0.4925, 0.1121, 0.8284], ["O", 0.3654, 0.9067, 0.7767], ["O", 0.7742, 0.6544, 0.8403], ["La", 0.3689, 0.9683, 0.5804], ["Dy", 0.7109, 0.4566, 0.4831], ["O", 0.5937, 0.964, 0.5578], ["O", 0.278, 0.3444, 0.7461], ["La", 0.1285, 0.837, 0.3313], ["O", 0.9993, 0.8909, 0.1756], ["O", 0.6565, 0.5795, 0.0321], ["O", 0.029, 0.0288, 0.7044], ["O", 0.1317, 0.696, 0.168], ["La", 0.4891, 0.3133, 0.7689], ["O", 0.1162, 0.3495, 0.9462], ["O", 0.2413, 0.4673, 0.5061], ["O", 0.8264, 0.5617, 0.3622], ["O", 0.2055, 0.0218, 0.9039], ["O", 0.292, 0.551, 0.9729], ["O", 0.1073, 0.2344, 0.4931], ["O", 0.7619, 0.0862, 0.6891], ["O", 0.5176, 0.7051, 0.2396], ["O", 0.8314, 0.5752, 0.6062], ["O", 0.4615, 0.76, 0.9727], ["O", 0.1761, 0.8725, 0.5593], ["Dy", 0.6014, 0.9833, 0.747], ["Dy", 0.803, 0.2782, 0.7047], ["O", 0.6012, 0.6092, 0.5075], ["O", 0.8037, 0.3362, 0.8881], ["O", 0.6571, 0.3998, 0.6676], ["Dy", 0.286, 0.2775, 0.5569], ["O", 0.8508, 0.824, 0.6354], ["Dy", 0.8327, 0.2605, 0.3187], ["Dy", 0.161, 0.5119, 0.8297], ["La", 0.7102, 0.6427, 0.2171], ["Dy", 0.4836, 0.5324, 0.9822], ["O", 0.7718, 0.3207, 0.146], ["O", 0.4333, 0.9677, 0.3928], ["O", 0.9779, 0.1137, 0.9428], ["O", 0.2901, 0.9155, 0.1261], ["Dy", 0.8146, 0.5108, 0.9529], ["O", 0.6345, 0.339, 0.3498], ["O", 0.6955, 0.9478, 0.9053], ["La", 0.5623, 0.1591, 0.4246], ["La", 0.8262, 0.9528, 0.2417], ["O", 0.7828, 0.7932, 0.1014]]}, "structure_after_r2scan": {"lattice_angstrom": [[11.906, -0.235, -0.074], [-0.235, 11.272, -0.103], [-0.074, -0.103, 11.718]], "sites_fractional": [["O", 0.0486, 0.6721, 0.4266], ["O", 0.5229, 0.1521, 0.2097], ["La", 0.0089, 0.4127, 0.5421], ["Dy", 0.0883, 0.0385, 0.525], ["Dy", 0.4068, 0.7132, 0.7807], ["O", 0.9854, 0.5668, 0.8931], ["La", 0.3996, 0.0019, 0.9459], ["O", 0.7426, 0.8139, 0.379], ["Dy", 0.6515, 0.6095, 0.6954], ["La", 0.1093, 0.0266, 0.0727], ["La", 0.3405, 0.7191, 0.1384], ["Dy", 0.5825, 0.3183, 0.1504], ["O", 0.5886, 0.7826, 0.7631], ["O", 0.2229, 0.696, 0.7624], ["Dy", 0.9333, 0.6675, 0.743], ["La", 0.3474, 0.0772, 0.2597], ["La", 0.0316, 0.5407, 0.2631], ["O", 0.0692, 0.572, 0.6604], ["O", 0.4429, 0.4551, 0.1649], ["O", 0.9876, 0.3595, 0.3332], ["O", 0.9486, 0.9246, 0.4297], ["La", 0.3559, 0.4856, 0.3435], ["Dy", 0.6598, 0.7714, 0.9503], ["O", 0.3914, 0.744, 0.5933], ["O", 0.9534, 0.1513, 0.2008], ["Dy", 0.8753, 0.7173, 0.4757], ["O", 0.1946, 0.4255, 0.2299], ["O", 0.0162, 0.8226, 0.8581], ["La", 0.5133, 0.778, 0.4371], ["O", 0.8969, 0.5613, 0.1176], ["O", 0.2942, 0.6946, 0.3578], ["Dy", 0.7827, 0.9698, 0.5228], ["Dy", 0.2147, 0.6672, 0.558], ["La", 0.9839, 0.7288, 0.0393], ["La", 0.2748, 0.3611, 0.0588], ["O", 0.2388, 0.1105, 0.6359], ["Dy", 0.1684, 0.8884, 0.7636], ["O", 0.7549, 0.0929, 0.3752], ["O", 0.3208, 0.2682, 0.367], ["La", 0.8861, 0.971, 0.8152], ["La", 0.1263, 0.2004, 0.7918], ["Dy", 0.1284, 0.2423, 0.3055], ["La", 0.9298, 0.273, 0.0288], ["O", 0.456, 0.2153, 0.5753], ["O", 0.9846, 0.3117, 0.7088], ["O", 0.2155, 0.182, 0.14], ["O", 0.4798, 0.3329, 0.9692], ["O", 0.5059, 0.5408, 0.7991], ["O", 0.8261, 0.3145, 0.5104], ["O", 0.1648, 0.042, 0.3438], ["O", 0.4975, 0.1044, 0.8022], ["O", 0.3608, 0.9002, 0.787], ["O", 0.7731, 0.6543, 0.847], ["La", 0.3794, 0.9898, 0.6005], ["Dy", 0.7086, 0.4592, 0.4834], ["O", 0.6, 0.9639, 0.5543], ["O", 0.2702, 0.3559, 0.7437], ["La", 0.1388, 0.832, 0.3294], ["O", 0.0093, 0.8857, 0.1782], ["O", 0.6541, 0.5727, 0.0392], ["O", 0.0372, 0.0218, 0.7033], ["O", 0.1372, 0.6919, 0.1583], ["La", 0.4884, 0.3162, 0.7626], ["O", 0.1123, 0.3485, 0.9479], ["O", 0.2405, 0.4754, 0.5039], ["O", 0.8221, 0.5618, 0.3641], ["O", 0.2159, 0.034, 0.9009], ["O", 0.2964, 0.5548, 0.9683], ["O", 0.1075, 0.2347, 0.4946], ["O", 0.7707, 0.0848, 0.6855], ["O", 0.5137, 0.7011, 0.2492], ["O", 0.8271, 0.575, 0.6072], ["O", 0.4715, 0.7541, 0.9762], ["O", 0.183, 0.8724, 0.5651], ["Dy", 0.617, 0.9782, 0.7453], ["Dy", 0.8028, 0.2805, 0.7021], ["O", 0.5975, 0.608, 0.5124], ["O", 0.8034, 0.3292, 0.8852], ["O", 0.6557, 0.397, 0.6681], ["Dy", 0.2818, 0.2869, 0.5543], ["O", 0.847, 0.8264, 0.6411], ["Dy", 0.8258, 0.2666, 0.3117], ["Dy", 0.1563, 0.5126, 0.8281], ["La", 0.7044, 0.6491, 0.2257], ["Dy", 0.483, 0.5306, 0.984], ["O", 0.7668, 0.3174, 0.1378], ["O", 0.4266, 0.9801, 0.4066], ["O", 0.9826, 0.1062, 0.939], ["O", 0.2965, 0.9206, 0.1205], ["Dy", 0.8064, 0.5054, 0.9598], ["O", 0.6382, 0.3403, 0.3411], ["O", 0.7069, 0.9504, 0.9035], ["La", 0.5681, 0.1549, 0.4227], ["La", 0.8447, 0.9551, 0.2445], ["O", 0.783, 0.797, 0.1057]]}, "run_times": ["r²SCAN and HSE06 on the channel in our DFT code, 2 runs (3 to 12 atoms): 8 to 30 s each on 16 vCPUs (AMD EPYC, Intel Xeon).", "melt, quench and vibrations of the glass with PET-MAD, 6 runs (95 atoms): 1,650 to 1,878 s each on 4 vCPUs (AMD EPYC).", "r²SCAN relaxation of the glass in our DFT code, 6 runs (95 atoms): 185 to 616 s each on 16 vCPUs (AMD EPYC, Intel Xeon).", "levels of the glass in our DFT code, once with HSE06 and twice with dielectric-dependent PBE0, 6 runs (95 atoms): 263 to 731 s each on 16 vCPUs (AMD EPYC, Intel Xeon).", "melt and quench of the film with PET-MAD, 16 runs (117 atoms): 627 to 2,096 s each on 4 vCPUs (AMD EPYC, Intel Xeon).", "relaxation of the sheet on the film with PET-MAD and D3, 16 runs (153 atoms): 317 to 634 s each on 4 vCPUs (AMD EPYC).", "r²SCAN+rVV10 relaxation of the stack in our DFT code, 16 runs (153 atoms): 85 to 170 s each on 16 vCPUs (AMD EPYC)."]}